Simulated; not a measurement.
{"step": "MoO2Br2* → MoO2Br* + Br*", "covered_by": "O*, 22 in the cell, or 16.3 a nm²", "face": "Mo₃Si(110)", "about": "Part of a network of reactions for the thermal atomic layer deposition of Mo3Si on itself. The slab was cut from the crystal at rev-vdW-DF2's lattice (a = 4.891 Å), and is 6.7 Å thick, with its lowest 44% of atoms held and Si outermost. In rev-vdW-DF2 it had the lowest surface energy of 15 endings of 5 low-index faces that aren't polar, each in its smallest cell, at chemical potentials midway between those of the film's equilibria with its two neighbouring solids. In rev-vdW-DF2's tests of this slab with Cl, CO and an adatom, a finer k-mesh than the energies' moved an energy of adsorption by up to 0.008 eV (0.5%), a wider cell (where the site was the same) by 0.005 eV (0.3%), and more held layers by 0.05 eV (3.1%), where the percentages are of those energies' mean size.", "method": "Plane-wave PAW DFT in our DFT code. rev-vdW-DF2 made the structures and vibrations, from starts that learned potentials proposed, and r²SCAN+rVV10, optB88-vdW and RPBE are single points on those structures. optB88-vdW is close kin to rev-vdW-DF2, so their agreement shows little. RPBE has no dispersion, so it binds large fragments too weakly, to the slab and to each other. A star marks what is adsorbed. Energies are electronic, with no zero-point energy unless they say so. PET-MAD ran with D3 dispersion. The slab is Mo48Si24, with its lowest 32 atoms held, in a cell of 1.35 nm² by 25 Å, with a dipole correction. Its k-mesh is 2×2 shifted for structures and 3×3 shifted for energies, which are extrapolated from a Gaussian smearing of 0.2 eV. Each energy had a search for lower electronic states. rev-vdW-DF2's also tested for a magnet, and the other methods have spin only where it found one. In a bond or a structure the slab's atoms are marked (s) and the layer's (l), and z is from the slab's highest atom under the layer alone. Atoms count as bonded within 1.22 times the sum of their covalent radii plus 0.1 Å, and hollows of different stacking aren't told apart. Wavenumbers are with the slab held still, so by the reduced mass the stretch of a bond to one of its atoms is too low, by up to about half where that atom is much the lighter. The layer is held still too, so the stretch of a heavy atom's bond to one of its light atoms can be several times too low. The layer's copies are spectators, and whatever the equation names is added to them. Every structure has that same count, which stay whole on the slab but are arranged anew, and its energy is taken against the layer alone, as its own search arranged it, which needn't be the lowest way. What is added can squeeze the spectators into the rest of a small cell, which can cost more than on a wide face at this coverage. Only a metal atom that is added, bare or in a complex, may bond to spectators, and not if one of its ligands is their like. Any other bond to one counts as another species, and so as another step. Whether such a layer would form, or last at a process's temperature, isn't tested here. Each reactant and product is at its lowest found, in a cell of its own with the whole layer. But MoO2Br2* was sought by landing the free molecule, so a lower form may lie behind a barrier. A path may pass through such a form, and the values still count from the given one.", "the_layer_alone_in_rev-vdW-DF2": {"copies_by_their_bonds": {"O to 2 Mo and 1 Si": 15, "O to 1 Mo and 1 Si": 4, "O to 2 Si": 2, "O to 3 Mo and 1 Si": 1}, "copies_under_a_slab_atom": 1, "it_rebuilds_the_face": "It moves atoms of the slab by up to about 1.4 Å."}, "search": "The learned potential PET-MAD began 36 scans and 80 guesses with the bonds half made, tried tops in 64 further arrangements of the spectators, and refined the lowest.", "known_errors": ["Against 15 barriers of small molecules on Ru, Rh, Ir and NiAl, derived from measurements (three are those of functionals that match molecular beams, one of them RPBE), the mean absolute error was 0.41 eV (46% of the mean size) in rev-vdW-DF2, 0.50 (55%) in r²SCAN+rVV10, 0.35 (39%) in optB88-vdW and 0.16 (18%) in RPBE. On average rev-vdW-DF2 put the 7 from the gas 0.56 eV (77%) too low, the 5 splittings on the surface 0.29 eV (31%) too low and the 3 recombinations 0.28 eV (22%) too high. In rev-vdW-DF2, 29 differences between them of over 0.2 eV (0.87 on average) were 58% off, and 86% had the right sign. So rev-vdW-DF2 missed our pass mark (0.2 eV and 25%, with differences under 50% off and 85% right in sign). RPBE met it. Trends between faces are barely tested. No measured case had a halogen, a precursor or a large ligand, or was on Mo or a silicide.", "In all 26 whole reactions that were checked against tabulated enthalpies (of metal halides, carbonyls and RuO₄), all four methods put the way from the gaseous precursor to the film too far uphill, by a mean 1.6 to 1.9 eV a molecule (47% to 57% of the mean size). Their spread doesn't show this error, and how it's shared among the steps is unknown.", "That check is of clean faces. Among spectators only two values were checked, water's binding among O on Ru and CO's barrier to burning among O on Rh (with 0.44 of a layer, against the measured 0.5), and the mean absolute error was 0.18 eV (20% of the mean size) in rev-vdW-DF2, 0.33 (37%) in r²SCAN+rVV10, 0.18 (21%) in optB88-vdW and 0.27 (30%) in RPBE. These are too few for a pass.", "A lower arrangement may exist. A fragment that is no step's reactant has seldom had such a start.", "Of 161 random states and tops on covered faces, a search twice as long from another seed found one lower by over 0.1 eV for 29 (18%), by 1.12 eV at most, and only a higher one for 25. It found one for 1 of the 2 that had none.", "In 14 random cases with no spin in the narrower cells, VASP's r²SCAN+rVV10 gave the saddles' heights over their two ends within 0.008 eV of this program's on average (1.0% of their mean size), and 0.04 eV at worst."], "outcome": "Its barrier is unknown, which doesn't show that the step is slow. The search with the potential found no path from these reactants to these products. That may mean that the layer leaves it no room or reacts with it, or only that the search failed.", "notes": ["MoO2Br2* is bound differently on the clean face (Mo to 3 Mo and 3 Si; Br to 1 Mo (×2); O to 1 Mo and 1 Si (×2)), so the two faces' values are of unlike states."], "doubts": ["Some of these results are doubtful; see the notes after them."], "notes_on_the_results": {"doubts": ["MoO2Br2*, with the layer, moves an atom of the slab by about 1.69 Å, so it doesn't simply lie on the face as that was cut.", "On PET-MAD 12 of 112 starts of MoO2Br2* broke up, so it may split where it reaches the slab, as most of those starts put it in a ready hole in the layer. Its state is only the lowest that stayed whole.", "On PET-MAD 17 of 112 starts of MoO2Br2* on the clean face broke up, so it may split as it lands. Its state is only the lowest that stayed whole."]}, "run_times": ["a search for a fragment's layers with the learned potential PET-MAD (104 atoms): 3,660 s on 16 vCPUs (AMD EPYC).", "anneals by molecular dynamics, and relaxations with a learned potential, and not DFT (94 atoms): 89 s on one shared H100.", "relaxations with a learned potential, and not DFT (94 atoms): 2 s on one shared H100.", "rev-vdW-DF2 relaxation of a slab in our DFT code, 4 runs (94 atoms): 78 to 118 s each on 16 vCPUs (AMD EPYC).", "rev-vdW-DF2 single point on a slab in our DFT code, with a search for lower electronic states (94 atoms): 411 s on 16 vCPUs (AMD EPYC).", "a search for a fragment's poses with the learned potential PET-MAD (77 atoms): 1,383 s on 16 vCPUs (AMD EPYC).", "a search for a step's saddles with the learned potential PET-MAD, 2 runs (77 to 99 atoms): 792 to 2,885 s each on 16 vCPUs (AMD EPYC, Intel Xeon).", "a search for a fragment's poses among spectators with the learned potential PET-MAD (99 atoms): 1,422 s on 16 vCPUs (Intel Xeon)."]}